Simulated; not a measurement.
{"formula": "SrIrPtGa2", "space_group": "P4/nmm", "property": "relaxed structure and formation energy", "method": {"name": "r²SCAN", "program": "our DFT code", "known_error": "On alloys and other crystals with few anions or none in our tests, it missed measured formation enthalpies by 0.05 eV per atom and volumes by 1.5% on average. Its competing phases and elements may have used any of our builds. Put on one zero, their energies agreed within 0.13 meV per atom in nine of ten, but about one magnetic run in fifty ended in another state."}, "notes": ["A learned potential took the relaxation's first steps, and DFT finished it. No distortion of lower symmetry was looked for, except any that an order of spins or orbitals brings, so the crystal may be unstable against one.", "The values with spin–orbit coupling rest on a further run, with no atom moved. All the others leave it out. In our tests on six compounds, our DFT code and VASP differed by 0.01 eV per atom on average in the coupling's effect on the formation energy.", "The hull is built from a list of measured and predicted phases of these elements, in the same method. Most of those were relaxed by a learned potential and then loosely by DFT, which in a few left the potential's cell as it was.", "In our tests the cohesive energies of 22 transition metals missed by 0.4 eV per atom on average, and a compound carries its elements' errors in proportion.", "The states at the Fermi level are averaged over about 0.1 eV.", "A label such as Ga1 counts that element's sites, in the structure's order.", "The formation energy is relative to fcc Sr (ferromagnetic in r²SCAN, unlike the real metal; the moments lower that metal by about 8 meV per Sr atom), fcc Ir, fcc Pt and α-Ga.", "Our list of phases has no other structure of this formula, so none was compared."], "values": {"formation_energy_eV_per_atom": -0.809, "energy_above_hull_meV_per_atom": 4, "cohesive_energy_eV_per_atom": 4.86, "band_gap_eV": 0.0, "states_at_fermi_level_per_eV_per_atom": 0.39, "unenhanced_sommerfeld_coefficient_mJ_per_K2_per_mol_of_atoms": 0.92, "density_g_per_cm3": 10.53, "volume_Å3_per_atom": 19.37, "magnetic_order": "none", "formation_energy_with_spin_orbit_eV_per_atom": -0.784, "band_gap_with_spin_orbit_eV": 0.0, "states_at_fermi_level_with_spin_orbit_per_eV_per_atom": 0.39, "dimensions_of_bonding": 3, "is_polar": false, "nearest_neighbours_Å": {"Ir–Ga": 2.49, "Pt–Ga": 2.54, "Sr–Ir": 3.27}, "neighbours": {"Sr": "4 Ir at 3.27 Å, 8 Ga (4 at 3.31 and 4 at 3.45 Å) and 4 Pt at 3.37 Å", "Ir": "4 Ga at 2.49 Å, 4 Ir at 3.08 Å and 4 Sr at 3.27 Å [distorted cuboctahedron]", "Pt": "5 Ga (4 at 2.54 and 1 at 2.58 Å) and 4 Sr at 3.37 Å", "Ga1": "4 Pt at 2.54 Å, 4 Ga at 3.08 Å and 4 Sr at 3.45 Å", "Ga2": "4 Ir at 2.49 Å, 1 Pt at 2.58 Å and 4 Sr at 3.31 Å"}, "lowest_mixture_of_other_formulas": [{"formula": "Sr2IrPt3Ga4", "space_group": "P-4m2", "share_of_atoms": 0.667, "formation_energy_eV_per_atom": -0.882, "structure_is_from": "Alexandria"}, {"formula": "SrIr2Ga2", "space_group": "Fddd", "share_of_atoms": 0.333, "formation_energy_eV_per_atom": -0.674, "structure_is_by_analogy": true}], "energy_above_that_mixture_meV_per_atom": 4}, "structure": {"origin_choice": 2, "cell": {"a": 4.352, "c": 10.23}, "sites": [["Sr", "2c", 0.25, 0.25, 0.2384], ["Ir", "2a", 0.75, 0.25, 0], ["Pt", "2c", 0.25, 0.25, 0.6285], ["Ga", "2b", 0.75, 0.25, 0.5], ["Ga", "2c", 0.25, 0.25, 0.8809]], "relaxed_in": "r²SCAN", "before_relaxation": {"source": "a calculated one from the Open Quantum Materials Database", "space_group": "P4/nmm", "origin_choice": 2, "cell": {"a": 4.385, "c": 10.308}, "sites": [["Sr", "2c", 0.25, 0.25, 0.2394], ["Ir", "2a", 0.75, 0.25, 0], ["Pt", "2c", 0.25, 0.25, 0.6292], ["Ga", "2b", 0.75, 0.25, 0.5], ["Ga", "2c", 0.25, 0.25, 0.8797]]}}, "notes_on_the_results": {"notes": ["The relaxed crystal is itself among the listed phases, one from OQMD.", "No lower state came from starting with parallel or opposed spins."]}, "run_times": {"relaxation_and_ground_state": ["The learned potential PET-MAD, first guess at the structure, which DFT may not use (10 atoms): 16 s on 4 vCPUs (AMD EPYC).", "Our DFT code, r²SCAN single point, 9 runs (10 atoms): from 6 s (192 k-points, light settings) to 24 s (192 k-points, spin-polarised, light settings) on 4 vCPUs (AMD EPYC), summing to 1.7 min.", "Our DFT code, r²SCAN single point, 3 runs (20 atoms, spin-polarised, light settings): from 16 s (98 k-points) to 19 s (96 k-points) on 16 vCPUs (AMD EPYC), summing to 52 s.", "Our DFT code, r²SCAN relaxation (10 atoms, 196 k-points, 5 steps): 11 s on 4 vCPUs (AMD EPYC).", "Our DFT code, r²SCAN single point with band energies (10 atoms, 256 k-points, bands at 115 k-points): 12 s on 16 vCPUs (AMD EPYC).", "Our DFT code, r²SCAN single point with density of states (10 atoms, 147 k-points, 1,176-point k-mesh for the density of states): 9 s on 16 vCPUs (AMD EPYC).", "Our DFT code, r²SCAN+SOC single point with density of states (10 atoms, 147 k-points, 1,176-point k-mesh for the density of states): 33 s on 16 vCPUs (AMD EPYC).", "Together these used 37 vCPU-minutes."]}}